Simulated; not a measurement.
{"film": "amorphous In–Ga–Zn oxide (In:Ga:Zn = 2:2:1)", "defect": "one added H", "series": "Added H atoms in amorphous In–Ga–Zn oxide (In:Ga:Zn = 2:2:1), from site to site", "method": "Plane-wave PAW DFT in our DFT code, at the one k-point (¼, ¼, ¼) and at the film's own fixed lattice. r²SCAN found the structures, with the middle of a smooth cutoff at 330 eV in the searches and then at 540 eV. HSE06, DD-PBE0 and HISS are single points at those structures, at 510 eV. DD-PBE0 has 1/ε∞ = 0.278 of exact exchange, by the film's calculated ε∞, and HISS is a double range-separated hybrid. An even number of electrons was relaxed without spin, and then tested for a lower magnetic state in r²SCAN, but in the hybrids only at saddles with a narrow gap. \"HSE06, relaxed\" is no single point, but has each structure converged again in HSE06. At each charge DFT relaxed starting structures about the site, and for a full shell that stayed there a learned potential proposed more. The lowest form at the site was taken, which needn't be the lowest in the cell. Where hops were searched, it then settled, step by step, into any lower minimum that it reaches with its electrons kept, either over less than 0.2 eV or, if that minimum is no hop away, by a way no higher than its lowest hop. Values are for the settled form unless they say otherwise. H was searched throughout one sphere, of radius 3.5 Å about an O, so its forms lie at different places. At +1 it's a hydroxyl. At −1 it was searched as H⁻ on metal, and separately as a hydroxyl beside two electrons that metals trap within 4.2 Å of the H, and a level takes the lower of those in each method unless it says otherwise. That second search mostly began by drawing two metals together as the O between them made way. It had no learned potential, hops or settling, so how fast its form arises is unknown, and charge 0 wasn't started from it. A hop moves an O or H by over 1.5 Å to another site, or changes what an H is bonded to. It keeps any trapped electrons at every minimum and saddle on its way, and in r²SCAN has a barrier back of at least 0.15 eV. Its barrier is r²SCAN's highest saddle over the start, with no zero-point energy or correction for images. Where it has several, those within 0.1 eV of that one were tested too, and some lower ones, as where its prefactor is large. Its rate adds the waiting time over any of them that lengthens the wait by a quarter or more in some method. An untested one may still be the slowest. A rate is along that one way, and counts no time in any minimum but the start. A hop's end may fall further. A single hop may be undone, so these aren't the activation energies of diffusion. Climbing-image nudged elastic bands (NEBs) ran towards the likeliest neighbouring minima. A saddle was sought at each hump, and any that converged was relaxed down both sides, until saddles, or NEBs with no hump, joined the two ends, or a few rounds had run. The lowest hops found are given, with each sort of end in turn. Rates are from harmonic transition-state theory with quantum modes and no thermal expansion, times Skodje and Truhlar's tunnelling factor for a parabolic barrier. A prefactor is one saddle's rate divided by exp(−barrier/kT), so it includes the zero-point energy, which the barrier leaves out. Every method's rate has r²SCAN's prefactor, in which any other mode within 15 cm⁻¹ of zero counts as 15. The modes are the whole cell's, at the lower cutoff. Structures and charges are r²SCAN's. In, Ga and Zn count as bonded to O within 2.65, 2.35 and 2.5 Å, and to H within 2.45, 2.2 and 2.25. A bond to O is broken or made if it passes that by 0.15 Å on both sides. Coordinates are in Å from the O, the vacant site, the H or the middle of two H.", "film's_making": "The film is modelled by 8 cubic, periodic and stoichiometric cells of 168 atoms, with no surface and no hydrogen of their own. A learned potential cooled each from a melt, at 10 K/ps from 1,900 to 700 K, at no pressure. r²SCAN relaxed the cells to zero pressure, though a cube keeps a shear stress of about 1 GPa, and aged them: it put a vacancy (neutral, and +2) or a proton at each O, or a hydride beside each metal atom, relaxed, undid that and relaxed again, and kept any form that was over 0.04 eV lower with no O–O or metal–metal bond. A wider search can still find lower ones. A sputtered or ALD film isn't made so, and its structure may differ.", "known_errors": "At 34 sites r²SCAN's search was repeated with twice the effort and another seed. Of their 50 lowest barriers, 37 stayed within 0.05 eV. The rest moved by a median of 24%, and three several-fold, mostly as the defect began in another form. At the full cutoff and with opposite finite differences, 12 hops' r²SCAN prefactors moved by 0.08 of a decade (root mean square; 20%), but the harmonic approximation itself wasn't tested. Converged again in cells eight times as large, in r²SCAN at the lower cutoff, 61 barriers moved by 0.10 eV (root mean square; 12% of their mean), and most where the defect rearranges the film widely. Nine more had saddles whose filled level lay over r²SCAN's conduction edge or within 0.3 eV of it, and at least four of those ionised. Even with their electrons kept at the defect, the nine fell by 25% on average (17% in HSE06 at those structures), and two by over 75%. At the same structures, 31 r²SCAN barriers differed in VASP by 0.05 eV (root mean square; 6%). Against the RPA at the same structures, 36 barriers of defects with H were on average 12% lower in r²SCAN, and 7 to 8% in HSE06 and DD-PBE0, while HISS's scattered by 12%. For 24 of bare vacancies, the root mean square difference was 5% in HSE06 and DD-PBE0, 10% in r²SCAN and 14% in HISS. ", "lab_check": "We found no measurement of single hops in a film, or of H⁻'s, so only H⁺'s long-range diffusion was tested. For H⁺ in crystalline In₂O₃, HSE06's diffusivity at 450 °C was 6 times the measured one, within our bar of 30 times, but its activation energy was 44% (0.21 eV) too high, which misses our bar of 25%. In amorphous InGaZnO₄, HSE06's diffusivity (a geometric mean of eight cells) was off from four measured ones by a factor of 12 (from the logarithms' root mean square), within the bar of 30, being about 12 times too low at 100 °C and 19 times too high at 400. Its activation energy was 54% (0.44 eV) over the slope through those four, which misses the bar of 25%, and the other methods' were 46 to 68% over. The search was widened after the first comparison, in which HSE06 had a factor of 14 and 61%. The four are from one study, by way of a later paper's figure, of films rich in H whose ratio we took to be 1:1:1, and don't lie on one line: deuterium's slope up to 200 °C is 0.89 eV, and H's from 300 °C is 1.29. In crystalline ZnO, where we set no bar as measured slopes disagree, HSE06's diffusivity at 300 °C was about 85 times two measured ones, which traps may lower. Models of films' anneals and transistors' drift that were built on like calculations have missed their tests against measurements.", "cell": {"atoms": "In28 Ga28 Zn14 O98", "side_Å": 12.92, "film's_density_g/cm³": 5.88}, "site": "cell 1, site 90, an O that was chosen at random, apart from its cell's others", "charges": [{"charge": "+1", "start": {"hydrogen_is": "a hydroxyl", "hydrogen": [{"nearest_O_Å": 0.989, "next_O_Å": 1.8, "between_those_O_Å": 2.78, "nearest_O's_metals": "In at 2.32 Å (6 O), In at 2.34 Å (5 O), In at 2.35 Å (6 O)", "Bader_charge_e": 0.61}]}, "search": "14 relaxations at neighbouring places, 37 NEBs and 48 saddles", "hops": [{"hop": "the proton moves to another O", "saddles_on_the_way": 4, "H_moves_Å": [4.8], "film's_change": {"furthest_move": "Zn by 1.82 Å", "move_over_0.5_Å": "1 Zn, 2 O and 1 In", "bonds_broken": "1 In–O and 2 Zn–O", "bonds_made": "1 In–O, 1 Ga–O and 2 Zn–O"}, "saddle": {"its_unstable_mode_moves_most": "H", "hydrogen": [{"nearest_O_Å": 0.962, "next_O_Å": 2.02, "between_those_O_Å": 2.63, "nearest_O's_metals": "Ga at 1.87 Å (4 O), In at 2.15 Å (5 O)", "Bader_charge_e": 0.57}], "atoms_within_3.5_Å_of_the_moving_H_xyz": "H 0.00 0.00 0.00; O -0.68 -0.63 -0.25; O 1.59 -0.65 1.07; Ga -0.12 -1.72 -1.66; In -1.33 -0.93 1.78; In 2.12 1.14 0.11; O 0.64 2.10 -1.16; O -1.41 1.17 1.88; O -0.55 -0.36 -2.94; Ga -0.22 1.49 -2.65; O 1.38 -2.70 -1.43; O 1.70 2.46 1.64; O -3.25 0.13 -1.10", "imaginary_wavenumber_cm⁻¹": 567}, "end": {"hydrogen_is": "a hydroxyl", "hydrogen": [{"nearest_O_Å": 0.991, "next_O_Å": 1.7, "between_those_O_Å": 2.67, "nearest_O's_metals": "Ga at 1.88 Å (4 O), In at 2.16 Å (6 O)", "Bader_charge_e": 0.61}]}, "end_over_the_start_eV": {"r²SCAN": 0.57, "HSE06": 0.5, "DD-PBE0": 0.49, "HISS": 0.49, "HSE06, relaxed": 0.48}, "barrier_eV": {"r²SCAN": 1.08, "HSE06": 0.94, "DD-PBE0": 0.92, "HISS": 0.84, "HSE06, relaxed": 0.95}, "barrier's_range_across_methods": {"eV": 0.25, "percent_of_their_mean": 26}, "zero-point_change_eV": 0.03, "rates": {"100 °C": {"prefactor_THz": 4.2, "log10_of_the_rate_per_second": {"r²SCAN": -2.0, "HSE06": -0.1, "DD-PBE0": 0.2, "HISS": 1.3, "HSE06, relaxed": -0.2}, "range_in_decades": 3.3, "H's_rate_over_D's": 1.5}, "250 °C": {"prefactor_THz": 5.1, "log10_of_the_rate_per_second": {"r²SCAN": 2.3, "HSE06": 3.6, "DD-PBE0": 3.8, "HISS": 4.6, "HSE06, relaxed": 3.6}, "range_in_decades": 2.4, "H's_rate_over_D's": 1.4}, "400 °C": {"prefactor_THz": 5.7, "log10_of_the_rate_per_second": {"r²SCAN": 4.6, "HSE06": 5.7, "DD-PBE0": 5.9, "HISS": 6.5, "HSE06, relaxed": 5.7}, "range_in_decades": 1.8, "H's_rate_over_D's": 1.3}}}, {"hop": "the proton moves to another O", "saddles_on_the_way": 3, "H_moves_Å": [3.53], "film's_change": {"furthest_move": "Zn by 2.09 Å", "move_over_0.5_Å": "1 Zn, 2 In and 5 O", "bonds_broken": "3 In–O and 2 Zn–O", "bonds_made": "4 In–O, 1 Ga–O and 2 Zn–O"}, "saddle": {"its_unstable_mode_moves_most": "H", "hydrogen": [{"nearest_O_Å": 1.085, "next_O_Å": 1.36, "between_those_O_Å": 2.37, "nearest_O's_metals": "In at 2.08 Å (6 O), In at 2.14 Å (5 O), In at 2.27 Å (6 O)", "Bader_charge_e": 0.59}], "atoms_within_3.5_Å_of_the_moving_H_xyz": "H 0.00 0.00 0.00; O 0.76 -0.50 -0.59; O -0.39 0.59 1.16; In 1.74 1.09 0.70; In -0.18 -2.21 0.29; In -1.34 2.09 0.01; O 0.74 2.57 -0.40; O -2.81 0.40 -0.08; O -1.49 -1.93 -1.45; In 0.98 -0.68 -2.65; Zn -1.25 -0.33 2.64; O 2.26 -0.48 2.06; O -0.67 -2.28 2.33; Ga -2.88 -0.70 -1.53; O 1.82 -2.81 0.49; O -0.62 0.57 -3.31", "imaginary_wavenumber_cm⁻¹": 320}, "end": {"hydrogen_is": "a hydroxyl", "hydrogen": [{"nearest_O_Å": 0.972, "next_O_Å": 2.32, "between_those_O_Å": 2.52, "nearest_O's_metals": "In at 2.08 Å (6 O), In at 2.24 Å (6 O), In at 2.24 Å (6 O)", "Bader_charge_e": 0.56}]}, "end_over_the_start_eV": {"r²SCAN": 0.85, "HSE06": 0.74, "DD-PBE0": 0.72, "HISS": 0.68, "HSE06, relaxed": 0.74}, "barrier_eV": {"r²SCAN": 1.12, "HSE06": 0.99, "DD-PBE0": 0.98, "HISS": 0.92, "HSE06, relaxed": 1.0}, "barrier's_range_across_methods": {"eV": 0.2, "percent_of_their_mean": 20}, "zero-point_change_eV": -0.04, "rates": {"100 °C": {"prefactor_THz": 14.0, "log10_of_the_rate_per_second": {"r²SCAN": -2.0, "HSE06": -0.2, "DD-PBE0": -0.1, "HISS": 0.7, "HSE06, relaxed": -0.4}, "range_in_decades": 2.7, "H's_rate_over_D's": 2.3}, "250 °C": {"prefactor_THz": 8.8, "log10_of_the_rate_per_second": {"r²SCAN": 2.2, "HSE06": 3.4, "DD-PBE0": 3.5, "HISS": 4.1, "HSE06, relaxed": 3.3}, "range_in_decades": 1.9, "H's_rate_over_D's": 1.9}, "400 °C": {"prefactor_THz": 6.8, "log10_of_the_rate_per_second": {"r²SCAN": 4.5, "HSE06": 5.4, "DD-PBE0": 5.5, "HISS": 5.9, "HSE06, relaxed": 5.3}, "range_in_decades": 1.5, "H's_rate_over_D's": 1.7}}}, {"hop": "the proton moves to another O", "saddles_on_the_way": 5, "H_moves_Å": [3.51], "film's_change": {"furthest_move": "Zn by 2.09 Å", "move_over_0.5_Å": "1 Zn, 3 In and 6 O", "bonds_broken": "6 In–O and 2 Zn–O", "bonds_made": "5 In–O, 1 Ga–O and 2 Zn–O"}, "saddle": {"its_unstable_mode_moves_most": "H", "hydrogen": [{"nearest_O_Å": 1.171, "next_O_Å": 1.3, "between_those_O_Å": 2.41, "nearest_O's_metals": "In at 2.17 Å (5 O), In at 2.22 Å (6 O), In at 2.22 Å (5 O)", "Bader_charge_e": 0.6}], "atoms_within_3.5_Å_of_the_moving_H_xyz": "H 0.00 0.00 0.00; O -1.03 0.21 0.51; O 0.79 -0.38 -0.96; In -1.38 -1.31 -0.98; Ga 1.76 1.20 -1.48; In -0.73 2.40 0.67; O -0.33 -2.73 0.17; O 0.51 2.49 -1.17; In 1.81 -2.12 -0.29; O 2.57 -0.79 1.54; O -0.09 1.55 2.73; O -2.30 -0.01 -2.30; In -2.69 0.02 1.98; In 1.80 0.74 2.75; O 3.09 1.33 -0.23", "imaginary_wavenumber_cm⁻¹": 898}, "end": {"hydrogen_is": "a hydroxyl", "hydrogen": [{"nearest_O_Å": 0.988, "next_O_Å": 1.75, "between_those_O_Å": 2.72, "nearest_O's_metals": "Ga at 1.92 Å (4 O), In at 2.14 Å (6 O)", "Bader_charge_e": 0.6}]}, "end_over_the_start_eV": {"r²SCAN": 0.77, "HSE06": 0.71, "DD-PBE0": 0.71, "HISS": 0.76, "HSE06, relaxed": 0.7}, "barrier_eV": {"r²SCAN": 1.19, "HSE06": 1.17, "DD-PBE0": 1.19, "HISS": 1.26, "HSE06, relaxed": 1.18}, "barrier's_range_across_methods": {"eV": 0.09, "percent_of_their_mean": 8}, "zero-point_change_eV": -0.13, "rates": {"100 °C": {"prefactor_THz": 840.0, "log10_of_the_rate_per_second": {"r²SCAN": -1.2, "HSE06": -0.9, "DD-PBE0": -1.1, "HISS": -2.1, "HSE06, relaxed": -1.0}, "range_in_decades": 1.2, "H's_rate_over_D's": 4.5}, "250 °C": {"prefactor_THz": 250.0, "log10_of_the_rate_per_second": {"r²SCAN": 2.9, "HSE06": 3.1, "DD-PBE0": 2.9, "HISS": 2.2, "HSE06, relaxed": 3.1}, "range_in_decades": 0.9, "H's_rate_over_D's": 2.8}, "400 °C": {"prefactor_THz": 140.0, "log10_of_the_rate_per_second": {"r²SCAN": 5.2, "HSE06": 5.4, "DD-PBE0": 5.2, "HISS": 4.7, "HSE06, relaxed": 5.3}, "range_in_decades": 0.7, "H's_rate_over_D's": 2.3}}}]}, {"charge": "−1", "start": {"hydrogen_is": "H on metal", "hydrogen": [{"nearest_O_Å": 2.196, "its_metals": "Ga at 1.82 Å (4 O), In at 1.86 Å (5 O)", "Bader_charge_e": -0.43}]}, "search": "22 relaxations at neighbouring places, 12 NEBs and 21 saddles", "ionising": "It can give electrons to the conduction band, as it becomes a hydroxyl. In r²SCAN the lowest such way found has its top 0.56 eV over the start. That is only an upper bound, and has no rate, since the band lies well over its true edge at this k-point. That way is lower than any hop that was found at this charge, so in r²SCAN it would probably ionise first.", "hops": [{"hop": "H moves among the metals", "saddles_on_the_way": 1, "H_moves_Å": [3.16], "film's_change": {"furthest_move": "Ga by 0.36 Å"}, "saddle": {"its_unstable_mode_moves_most": "H", "hydrogen": [{"nearest_O_Å": 2.442, "its_metals": "Ga at 1.73 Å (4 O)", "Bader_charge_e": -0.46}], "atoms_within_3.5_Å_of_the_moving_H_xyz": "H 0.00 0.00 0.00; Ga -1.67 -0.18 0.42; O -2.01 0.13 -1.38; Ga 1.28 1.71 -1.19; O 0.70 -2.39 -0.06; O -1.34 0.42 2.15; Ga 1.69 -1.44 -1.30; O 0.39 2.66 0.09; O 2.41 0.25 -1.43; O 0.26 -1.42 -2.54; O -2.13 -2.13 0.36; In -0.99 -2.67 -1.38; Zn -1.02 0.38 -3.00; O 0.36 1.81 -2.82; In -0.11 -0.74 3.38; O 1.93 -0.21 2.91", "imaginary_wavenumber_cm⁻¹": 106}, "end": {"hydrogen_is": "H on metal", "hydrogen": [{"nearest_O_Å": 2.35, "its_metals": "Ga at 1.61 Å (4 O), Ga at 2.19 Å (4 O)", "Bader_charge_e": -0.43}]}, "end_over_the_start_eV": {"r²SCAN": 0.01, "HSE06": 0.01, "DD-PBE0": 0.02, "HISS": 0.03, "HSE06, relaxed": 0.01}, "barrier_eV": {"r²SCAN": 0.73, "HSE06": 0.77, "DD-PBE0": 0.79, "HISS": 0.86, "HSE06, relaxed": 0.77}, "barrier's_range_across_methods": {"eV": 0.13, "percent_of_their_mean": 17}, "zero-point_change_eV": -0.07, "rates": {"100 °C": {"prefactor_THz": 86.0, "log10_of_the_rate_per_second": {"r²SCAN": 4.1, "HSE06": 3.6, "DD-PBE0": 3.3, "HISS": 2.3, "HSE06, relaxed": 3.6}, "range_in_decades": 1.8, "H's_rate_over_D's": 1.4}, "250 °C": {"prefactor_THz": 60.0, "log10_of_the_rate_per_second": {"r²SCAN": 6.7, "HSE06": 6.4, "DD-PBE0": 6.2, "HISS": 5.5, "HSE06, relaxed": 6.4}, "range_in_decades": 1.3, "H's_rate_over_D's": 1.2}, "400 °C": {"prefactor_THz": 51.0, "log10_of_the_rate_per_second": {"r²SCAN": 8.2, "HSE06": 8.0, "DD-PBE0": 7.8, "HISS": 7.2, "HSE06, relaxed": 8.0}, "range_in_decades": 1.0, "H's_rate_over_D's": 1.2}}}, {"hop": "H moves among the metals", "saddles_on_the_way": 1, "H_moves_Å": [3.68], "film's_change": {"furthest_move": "O by 0.61 Å", "move_over_0.5_Å": "1 O", "bonds_made": "1 In–O and 1 Ga–O"}, "saddle": {"its_unstable_mode_moves_most": "H", "hydrogen": [{"nearest_O_Å": 2.184, "its_metals": "Ga at 1.58 Å (4 O), In at 1.93 Å (5 O), In at 2.24 Å (4 O)", "Bader_charge_e": -0.45}], "atoms_within_3.5_Å_of_the_moving_H_xyz": "H 0.00 0.00 0.00; Ga -0.75 0.28 1.36; In -0.13 0.95 -1.67; O -0.16 -1.25 -1.79; O 0.51 -1.11 1.81; In 0.73 -2.11 -0.06; O -1.54 1.70 -0.14; O 1.56 1.64 -0.38; O -2.45 -0.53 1.22; O 2.47 -1.40 -0.80; O -0.79 1.43 2.77; In 3.19 0.34 0.22; Ga -1.86 -1.84 -2.04", "imaginary_wavenumber_cm⁻¹": 98}, "end": {"hydrogen_is": "H on metal", "hydrogen": [{"nearest_O_Å": 2.243, "its_metals": "In at 1.86 Å (4 O), Ga at 1.86 Å (4 O)", "Bader_charge_e": -0.44}]}, "end_over_the_start_eV": {"r²SCAN": 0.42, "HSE06": 0.51, "DD-PBE0": 0.56, "HISS": 0.76}, "barrier_eV": {"r²SCAN": 0.94, "HSE06": 0.95, "DD-PBE0": 0.97, "HISS": 1.05, "HSE06, relaxed": 0.96}, "barrier's_range_across_methods": {"eV": 0.11, "percent_of_their_mean": 11}, "zero-point_change_eV": 0.0, "rates": {"100 °C": {"prefactor_THz": 2.0, "log10_of_the_rate_per_second": {"r²SCAN": -0.4, "HSE06": -0.6, "DD-PBE0": -0.8, "HISS": -1.8, "HSE06, relaxed": -0.7}, "range_in_decades": 1.4, "H's_rate_over_D's": 0.8}, "250 °C": {"prefactor_THz": 2.4, "log10_of_the_rate_per_second": {"r²SCAN": 3.3, "HSE06": 3.2, "DD-PBE0": 3.0, "HISS": 2.3, "HSE06, relaxed": 3.1}, "range_in_decades": 1.0, "H's_rate_over_D's": 0.9}, "400 °C": {"prefactor_THz": 2.7, "log10_of_the_rate_per_second": {"r²SCAN": 5.4, "HSE06": 5.3, "DD-PBE0": 5.1, "HISS": 4.6, "HSE06, relaxed": 5.2}, "range_in_decades": 0.8, "H's_rate_over_D's": 0.9}}, "notes": ["At the end, relaxing in HSE06 led to another structure, with a move of 0.6 Å, so that has no value."]}]}], "note_on_the_runs": "A run of rough relaxations has up to four, with the time of all and the steps of the longest.", "run_times": ["rough r²SCAN relaxations of a search, in our DFT code, 6 runs (169 atoms): 349 to 633 s each on 8 vCPUs (AMD EPYC).", "rough r²SCAN relaxations of a search, in our DFT code, 4 runs (169 atoms): 252 to 955 s each on 4 vCPUs (AMD EPYC, Intel Xeon).", "rough r²SCAN bands, with their saddles and descents, in our DFT code, 49 runs (169 atoms): 298 to 3,984 s each on 8 vCPUs (AMD EPYC, Intel Xeon).", "r²SCAN saddle search and single point, in our DFT code, 6 runs (169 atoms): 288 to 586 s each on 8 vCPUs (AMD EPYC, Intel Xeon).", "single points in HSE06, DD-PBE0, HISS, with the search for lower states, in our DFT code, 6 runs (169 atoms): 41 to 104 s each on one H100.", "HSE06 saddle search and single point, in our DFT code, 3 runs (169 atoms): 30 to 35 s each on one H100.", "r²SCAN relaxation and single point, in our DFT code, 5 runs (169 atoms): 254 to 524 s each on 8 vCPUs (AMD EPYC, Intel Xeon).", "HSE06 relaxation and single point, in our DFT code, 3 runs (169 atoms): 27 to 34 s each on one H100.", "the whole cell's rough r²SCAN force constants, by finite differences, in our DFT code, 6 runs (169 atoms): 187 to 251 s each on one H100.", "single points in HSE06, DD-PBE0, HISS, with the search for lower states, in our DFT code, 4 runs (169 atoms): 38 to 49 s each on one H200.", "HSE06 saddle search and single point, in our DFT code, 2 runs (169 atoms): 27 to 31 s each on one H200.", "HSE06 relaxation and single point, in our DFT code, 2 runs (169 atoms): 23 to 24 s each on one H200.", "the whole cell's rough r²SCAN force constants, by finite differences, in our DFT code, 3 runs (169 atoms): 177 to 199 s each on one H200.", "single points in r²SCAN, HSE06, DD-PBE0, HISS, with the search for lower states, in our DFT code, 3 runs (169 atoms): 43 to 44 s each on one H100."]}